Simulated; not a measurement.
{"formula": "Sc6In2C", "space_group": "Fm-3m", "property": "Bader charges", "method": {"name": "r²SCAN, with Bader's analysis of the density", "program": "our DFT code", "known_error": "In our tests on over 100 crystals, our DFT code's and VASP's mean charges of an element differed by 0.01 e in the median, and by about 0.3 e at most, in perchlorates, where our DFT code's match a calculation with all the electrons."}, "notes": ["A Bader charge is not an oxidation state: in a salt it's usually smaller, and in an alloy it also counts how the atoms share the space.", "Our own script averages the atoms' charges, and gives any maximum of the density on a bond between two like atoms of a non-metal or metalloid to those atoms.", "Electrons between the atoms, as in an electride, count as an atom's unless the density has a maximum there."], "caution": "The crystal's structure or ground state is in some doubt; see the notes after the results.", "values": {"mean_charges_e": {"Sc": 1.32, "In": -2.41, "C": -2.46}, "mean_basin_volumes_Å3": {"Sc": 13.7, "In": 41.1, "C": 17.5}, "electrons_outside_the_atoms_per_formula_unit": 0.66}, "structure": {"cell": {"a": 9.085}, "sites": [["Sc", "24e", 0.2448, 0, 0], ["In", "8c", 0.25, 0.25, 0.25], ["C", "4a", 0, 0, 0]], "relaxed_in": "r²SCAN", "starting_structure": "a calculated one from the Alexandria database"}, "ground_state": {"method": "r²SCAN", "program": "our DFT code", "energy_above_hull_meV_per_atom": 13, "magnetic_order": "ferromagnetic"}, "notes_on_the_results": {"notes": ["The density has maxima away from the nuclei, whose 0.66 electrons per formula unit belong to no atom.", "The basins leave out 3% of the cell, where the density is under 0.001 electrons per bohr³ or belongs to no atom.", "The remaining notes are on the crystal's structure and ground state.", "DFT often gives a metal weak moments that the real one lacks, so this one's may not be real."]}, "run_times": {"this_property": ["Our DFT code, r²SCAN single point with Bader charges (9 atoms, 8×8×8 k-mesh, spin-polarised): 30 s on 4 vCPUs (AMD EPYC)."]}}